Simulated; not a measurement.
{"material": "amorphous In₄₉Sn₃₉Si₁₂ oxide", "nominal_atomic_percent": {"In": 17.79, "O": 63.7, "Si": 4.36, "Sn": 14.16}, "how_its_cells_were_made": "The learned potential PET-MAD-S 1.6 cooled 6 melts of about 101 atoms (starting temperature 3600 to 4000 K) at 78 to 87 K/ps, with its pressure corrected to DFT's, to 45% of their starting temperature, and then to 300 K in a few ps. VASP, in r²SCAN+rVV10 without spin, then relaxed each glass's atoms and volume at 0 K. Springs kept the hot anions from pairing. So fast a quench leaves more disorder than a real glass has, and the composition may really crystallise or unmix.", "cells": 6, "density": {"method": "The volume that VASP's r²SCAN+rVV10 gave after the learned potential's quench.", "known_error": "It was 4% from the measured density (root mean square) in 45 oxide glasses and dense films.", "g_per_cm3": 6.24}, "thermal_conductivity": {"method": "Calculated by the harmonic theory of Allen and Feldman, in r²SCAN+rVV10 without spin, by our plane-wave PAW DFT code. That relaxed each cell's atoms again at its volume, to 0.003 eV/Å, and found its force constants by perturbation theory, at 500 eV and Γ. They were interpolated to 4×4×4 wavevectors, with the long-ranged forces of the Born charges. A mode's diffusivity sums its couplings to the others by the heat flux, and we gave that sum's delta function a Gaussian's standard deviation of 1.1 meV, which is four spacings of the lower half of the modes. The modes have Bose–Einstein statistics, and the structure is frozen at every temperature. Anharmonicity, the long free paths of sound waves, any electrons' heat and a film's interfaces are left out.", "known_error": "It usually reads low, and it failed its check on films. For about 55 bulk oxide glasses at room temperature, it gave a median 0.8 of the measured value, and 0.65 to 1.1 for eight in ten. About a quarter of those were measured as diffusivities, which we multiplied by our own heat capacities. For 19 oxide and nitride films the median was 0.8 too, but that range was 0.5 to 1.6, and it predicted the changes between one laboratory's films no better than assuming none. In–Zn and In–Ga–Zn oxides read 0.45 to 0.75, and no oxide of Hf or Zr could be checked. Other temperatures are nearly unchecked, and the cold values can be much lower still, as Si₃N₄'s was at 100 K.", "numerical_tests": "In tests on three to fourteen oxide cells each, other k-points, a higher cutoff or HSE06 moved the value at 300 K by under 2%. Twice the atoms moved Al₂O₃'s by 2%, and SiO₂'s by −1 ± 8%. VASP's force constants, with our own sum, agreed within 3% in two cells.", "cautions": ["Some of these results are doubtful; see the notes after them."], "at_300_k_w_per_m_k": 0.735, "its_standard_error_over_the_cells": 0.01, "by_cell_at_300_k_w_per_m_k": {"1": 0.766, "2": 0.726, "3": 0.73, "4": 0.695, "5": 0.759, "6": 0.734}, "thermal_diffusivity_at_300_k_mm2_per_s": 0.307, "by_temperature_w_per_m_k": {"100 K": 0.415, "150 K": 0.545, "200 K": 0.632, "250 K": 0.693, "300 K": 0.735, "400 K": 0.786, "500 K": 0.814, "600 K": 0.831}, "notes_on_the_results": {"cautions": ["In cell 2, some interpolated modes away from Γ are imaginary, and are left out."]}}, "minimum_thermal_conductivity": {"method": "Cahill and Pohl's formula, for comparison, with the speeds of sound from Voigt's averages of VASP's r²SCAN+rVV10 elastic constants. For those a learned potential proposed how the ions follow a strain.", "known_error": "For about 75 oxides and nitrides, the value at 300 K was a median 1.0 times the measured one, and 0.7 to 1.6 for eight in ten. Such cells' Young's moduli average about a fifth under the measured ones, so the speeds are probably a tenth low.", "longitudinal_and_transverse_speeds_km_per_s": [5.19, 2.6], "at_300_k_w_per_m_k": 0.93, "at_high_temperature_w_per_m_k": 1.0}, "thermodynamics": {"method": "Our harmonic sums over the same r²SCAN+rVV10 modes of our DFT code, at constant volume.", "known_error": "They weren't checked against measurements. They leave out anharmonicity, expansion, the glass transition and the configurational entropy.", "heat_capacity_j_per_g_k": {"100 K": 0.166, "150 K": 0.244, "200 K": 0.304, "250 K": 0.35, "300 K": 0.384, "400 K": 0.428, "500 K": 0.454, "600 K": 0.47}, "vibrational_entropy_at_300_k_j_per_k_and_mole_of_atoms": 20.2, "zero_point_energy_mev_per_atom": 69.4}, "vibrations": {"method": "Our sums over the same harmonic r²SCAN+rVV10 modes and Allen–Feldman diffusivities of our DFT code, with the cells pooled. A participation ratio is 1 where all atoms share a mode's energy equally.", "known_error": "They weren't checked against measurements. In four cells of various glasses, VASP's wavenumbers agreed within about 5 cm⁻¹ (root mean square). So small a cell describes the lowest band poorly, and overstates a localised mode's participation ratio.", "columns": ["per cent of the modes", "their mean diffusivity in mm²/s", "per cent of the conductivity at 300 K", "their mean participation ratio at Γ", "per cent of the infrared intensity at Γ, by the Born charges of every cell"], "by_wavenumber_per_cm": {"0 to 100": [9.8, 0.556, 23.4, 0.24, 1.3], "100 to 200": [20.1, 0.4, 33.6, 0.34, 5.9], "200 to 300": [16.3, 0.263, 16.7, 0.37, 12.4], "300 to 400": [11.8, 0.188, 7.6, 0.28, 15.2], "400 to 500": [12.3, 0.236, 8.6, 0.27, 21.4], "500 to 600": [11.5, 0.228, 6.6, 0.25, 16.0], "600 to 700": [8.8, 0.149, 2.7, 0.15, 8.8], "700 to 800": [3.9, 0.073, 0.5, 0.06, 4.2], "800 to 900": [2.5, 0.029, 0.1, 0.04, 5.1], "900 to 1000": [2.6, 0.059, 0.1, 0.04, 8.0], "1000 to 1100": [0.5, 0.039, 0.0, 0.03, 1.4], "1100 to 1200": [0.1, 0.052, 0.0, 0.02, 0.3]}}, "dielectric_response": {"method": "Perturbation theory in r²SCAN+rVV10 by our DFT code, on a shifted 2×2×2 mesh, with the ions' part from the harmonic modes at Γ. One soft mode can dominate that part in a cell, so these are medians over every cell.", "known_error": "These weren't themselves checked against measurements. In 356 oxide cells both constants were a median 2% above those of a method in VASP, whose static constant erred by about 25% against measured oxides. That one was 1.6 to 1.8 times too high for five of nine films with much La or Zr, and only 0.4 to 0.6 of the four highest measured constants, those of Nb₂O₅, SrTa₂O₆, LaLuO₃ and a bismuth borate.", "electronic_dielectric_constant": 4.1, "static_dielectric_constant": 13.8, "mean_born_charges_e": {"In": 3.33, "O": -2.06, "Si": 3.35, "Sn": 4.04}}, "run_times": ["r²SCAN+rVV10 relaxation, perturbation theory with a field and Allen–Feldman sums in our DFT code, 6 runs (99 to 102 atoms): 569 to 726 s each on 16 vCPUs (AMD EPYC)."]}